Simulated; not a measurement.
{"formula": "Ca8ZnIn2", "space_group": "C2/m", "property": "electric field gradients and quadrupole couplings", "method": {"name": "r²SCAN", "program": "dft", "known_error": "These runs use the DFT code's usual PAW data, as the ground state did."}, "notes": ["The gradients are for atoms at rest. Vzz is the tensor's principal value of largest size. A coupling is the size of eQVzz/h, for the isotope's tabulated quadrupole moment Q (Stone, IAEA, INDC(NDS)-0833, 2021). A site's number counts its element's sites in the structure's order.", "Spin–orbit coupling is left out, which can move the gradients at and beside In. In our tests it moved some heavy elements' by next to nothing, and Bi's in Bi₂Se₃ by over half.", "The gradients are those of the magnetic state, whose order, uneven filling of the orbitals or slight distortion can give a site a gradient or an asymmetry that the structure's symmetry forbids. Where it makes a site's atoms differ, the largest is given. An NQR line leaves out the hyperfine field of that order, which would split it."], "caution": "Some of these results are doubtful; see the notes after them.", "structure": {"cell": {"a": 18.936, "b": 5.448, "c": 7.463, "beta": 110.04}, "sites": [["Ca", "4i", 0.0977, 0, 0.4376], ["Ca", "4i", 0.1607, 0, 0.9525], ["Ca", "4i", 0.2969, 0, 0.7059], ["Ca", "4i", 0.4763, 0, 0.2133], ["Zn", "2a", 0, 0, 0], ["In", "4i", 0.3209, 0, 0.3018]], "relaxed_in": "r²SCAN", "starting_structure": "a calculated one from the Alexandria database"}, "values": {"sites": {"Ca1": {"Vzz_1e21_V_per_m2": 2.19, "asymmetry": 0.59, "isotope": "43Ca", "quadrupole_coupling_size_MHz": 2.16, "highest_NQR_line_MHz": 0.446}, "Ca2": {"Vzz_1e21_V_per_m2": -0.89, "asymmetry": 0.21, "isotope": "43Ca", "quadrupole_coupling_size_MHz": 0.88, "highest_NQR_line_MHz": 0.188}, "Ca3": {"Vzz_1e21_V_per_m2": -0.88, "asymmetry": 0.88, "isotope": "43Ca", "quadrupole_coupling_size_MHz": 0.873, "highest_NQR_line_MHz": 0.171}, "Ca4": {"Vzz_1e21_V_per_m2": 1.66, "asymmetry": 0.58, "isotope": "43Ca", "quadrupole_coupling_size_MHz": 1.64, "highest_NQR_line_MHz": 0.338}, "Zn": {"Vzz_1e21_V_per_m2": 0.73, "asymmetry": 0.92, "isotope": "67Zn", "quadrupole_coupling_size_MHz": 2.14, "highest_NQR_line_MHz": 0.573}, "In": {"Vzz_1e21_V_per_m2": -7.79, "asymmetry": 0.51, "Vzz_axis": "along b", "isotope": "115In", "quadrupole_coupling_size_MHz": 145, "highest_NQR_line_MHz": 23.7}}}, "ground_state": {"method": "r²SCAN", "program": "dft", "energy_above_hull_meV_per_atom": 10, "magnetic_order": "ferrimagnetic"}, "notes_on_the_results": {"notes": ["At Ca1, Ca2, Ca3, Ca4 and Zn, a coarser mesh of k-points may change the gradient by up to a quarter, or by 0.04 × 10²¹ V/m² where it is small.", "Where the asymmetry is near 1, Vzz's sign and axis say little.", "The remaining notes are on the crystal's structure and ground state.", "DFT often gives a metal weak moments that the real one lacks, so this one's may not be real."]}, "run_times": {"this_property": ["r²SCAN single point with electric field gradients (11 atoms, 576 k-points, spin-polarised): 2.6 min on 16 vCPUs (Intel Xeon).", "r²SCAN single point with electric field gradients on a coarser k-mesh as a check (11 atoms, 243 k-points, spin-polarised): 74 s on 16 vCPUs (Intel Xeon).", "Together these used 61 vCPU-minutes."]}}